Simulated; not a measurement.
{"formula": "RbMnGaF6", "space_group": "P312", "property": "magnetic ground state among collinear orders", "method": {"name": "r²SCAN+U (U = 1.7 eV on Mn)", "program": "dft", "known_error": "On oxides and halides with a U in our tests, it told rightly whether a magnet has a net moment or is an antiferromagnet in 158 of 184, missed measured ordered moments by 0.3 μB on average, and gave an order to 10 of 11 that really have none. Its competing phases and elements may have used any of our builds. Put on one zero, their energies agreed within 0.13 meV per atom in nine of ten, but about one magnetic run in fifty ended in another state."}, "notes": ["The moments are spins alone, and a site's is that within a sphere whose radius is about 0.4 of its atom's shortest bond.", "In our tests on five chlorides and bromides, the gap in r²SCAN with a U was up to 1.5 eV too narrow. We have tested no fluoride, whose gap may be several eV too narrow."], "caution": "Some of these results are doubtful; see the notes after them.", "structure": {"cell": {"a": 5.431, "c": 5.972}, "sites": [["Rb", "1a", 0, 0, 0], ["Mn", "1d", "1/3", "2/3", 0.5], ["Ga", "1f", "2/3", "1/3", 0.5], ["F", "6l", 0.3956, 0.0305, 0.6807]], "relaxed_in": "r²SCAN+U (U = 1.7 eV on Mn)", "starting_structure": "a calculated one from the Alexandria database"}, "values": {"magnetic_order": "ferromagnetic", "kind_of_order_is_decided_in_this_method": false, "net_moment_μB_per_formula_unit": 5.0, "magnetisation_T": 0.38, "site_moments_μB": {"Mn": 4.28}}, "ground_state": {"method": "r²SCAN+U", "program": "dft", "energy_above_hull_meV_per_atom": 11}, "notes_on_the_results": {"notes": ["The lowest orders that were compared lie within 1 meV per magnetic atom of each other, so in this method the crystal would order only below about 10 K, if at all, unless other pairs of spins couple more strongly.", "The magnetic order is undecided, since the lowest states are too close to rank with confidence. One of them has opposed spins and no net moment, and the values are for another.", "This is the lowest state found from four collinear starts. With the full k-points, and relaxed only where that promised a gain, the best other state, in which the share of Mn–Mn pairs that are opposed is 2/3 at 5.43 Å and all at 5.97 Å, lies within 0.1 meV per Mn of it. The gap depends on the order: in r²SCAN+U and on the same k-points, another state, with opposed spins and no net moment, has a gap that is 0.14 eV wider."]}}